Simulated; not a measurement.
{"formula": "Mg5Au4Zn", "space_group": "P4/mmm", "property": "optical response and colour of a metal", "method": {"name": "r²SCAN", "program": "dft", "known_error": "In our tests on 21 metals, its reflectance near 633 nm missed the measured one by 4 percentage points in the median, but by 19 to 28 in copper, TiN and AuAl₂, and in an earlier test by 38 in VN."}, "notes": ["The spectrum is that of independent particles, without local fields or spin–orbit coupling. The free electrons' damping isn't calculated, but taken as 0.1 eV. The transitions between bands are smeared by 0.1 eV, and their lifetimes, which would smooth peaks and dips, are left out.", "A reflectance is a flat surface's at normal incidence, and the colour is that of its mirror reflection in daylight. They and ε are means over polarisations. The film is free-standing and has that mean ε, and the sunlight is AM1.5G. The sphere is far smaller than the wavelength, and a value for a range is a mean over photon energy.", "r²SCAN puts the filled d bands of Au too high, so any transitions from them begin too low, in a true metal by some tenths of an eV.", "The lowest plasmon is taken as the first energy at which ε₁ rises through zero with an ε₂ under 2, or under 5 if that zero is sharp. The strongest peak of energy loss can lie far higher. Over 8 eV ε₁ often grazes zero, so the plasmon can be many eV wide, and another zero could have counted. Its energy hasn't been tested against measurement."], "values": {"unscreened_plasma_energy_of_free_electrons_eV": 8.07, "least_unscreened_plasma_energy_over_polarisations_eV": 7.72, "polarisation_of_plasmon_and_onset": "none, as they are those of the mean ε", "lowest_plasmon_eV": 8.42, "interband_onset_eV": null, "reflectance_percent": {"450 nm": 87, "550 nm": 88, "633 nm": 88, "650 nm": 88}, "permittivity_at_633_nm": {"ε1": -32, "ε2": 12}, "interband_ε2": {"0.5 eV": 77, "0.75 eV": 35, "1 eV": 36, "1.25 eV": 41, "1.5 eV": 36, "2 eV": 11, "3 eV": 2.7, "5 eV": 2.7}, "plasmonic_quality_−ε1/ε2_at_633_nm": 2.5, "colour_CIELAB": {"L*": 95, "a*": 0, "b*": 1, "C*": 1}, "sunlight_absorbed_by_an_opaque_piece_percent": 13, "daylight_through_a_10_nm_film_percent": 23, "width_of_hyperbolic_range_eV": 0.0, "absorption_of_a_small_sphere_in_water_um2_per_um3": {"400 to 700 nm": 6.6, "700 to 1350 nm": 1.7}, "mean_interband_ε2_from_800_to_2500_nm": 41}, "structure": {"cell": {"a": 3.298, "c": 16.052}, "sites": [["Mg", "1a", 0, 0, 0], ["Mg", "2g", 0, 0, 0.2004], ["Mg", "2g", 0, 0, 0.3983], ["Au", "2h", 0.5, 0.5, 0.1009], ["Au", "2h", 0.5, 0.5, 0.3025], ["Zn", "1d", 0.5, 0.5, 0.5]], "relaxed_in": "r²SCAN", "starting_structure": "a calculated one from the Alexandria database"}, "ground_state": {"method": "r²SCAN", "program": "dft", "energy_above_hull_meV_per_atom": 23, "magnetic_order": "none"}, "notes_on_the_results": {"notes": ["The free electrons' plasma energy is 8.07 eV (8.2 across c and 7.7 along c). With the transitions between bands, the lowest plasmon lies at 8.42 eV, where the mean ε₁ rises through zero and ε₂, with the free electrons' part, is 1.7.", "Up to 8 eV, the mean ε₂ of the transitions between bands has a local peak of 2.8 at 5.5 eV. It is already over 1 at 0.3 eV, the lowest energy that is looked at, so no onset is given. A clear window, in which it stays under 1 just above the plasmon, is looked for only where the plasmon lies under 5 eV.", "Between 0.5 and 5 eV, a small sphere of it in water absorbs with its most prominent peak at 4.24 eV, where its cross-section for each volume is 225 μm² per μm³ and ε is −3.5 + 1.9i. The sphere's plasmon needs ε₁ near −3.5 and a small ε₂."]}, "run_times": {"this_property": ["r²SCAN single point with independent-particle optics (10 atoms, 507 k-points, 124 bands, k·p interpolation between the k-points): 2.7 min on 4 vCPUs (AMD EPYC)."]}}